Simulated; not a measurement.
{"formula": "GeSb3Te6", "space_group": "P2_1/m", "property": "electric field gradients and quadrupole couplings", "method": {"name": "r²SCAN+rVV10", "program": "dft", "known_error": "In our tests on 74 crystals, 83 quadrupole couplings of various elements lay typically 10% from the measured ones, and within 25% four times in five, though small ones can be far off."}, "notes": ["The gradients are for atoms at rest. Vzz is the tensor's principal value of largest size. A coupling is the size of eQVzz/h, for the isotope's tabulated quadrupole moment Q (Stone, IAEA, INDC(NDS)-0833, 2021). A site's number counts its element's sites in the structure's order.", "Spin–orbit coupling is left out, which can move the gradients at and beside Sb and Te. In our tests it moved some heavy elements' by next to nothing, and Bi's in Bi₂Se₃ by over half."], "caution": "Some of these results are doubtful; see the notes after them.", "values": {"sites": {"Ge": {"Vzz_1e21_V_per_m2": -3.95, "asymmetry": 0.16, "isotope": "73Ge", "quadrupole_coupling_size_MHz": 18.7, "highest_NQR_line_MHz": 3.11}, "Sb1": {"Vzz_1e21_V_per_m2": -4.37, "asymmetry": 0.94, "Vzz_axis": "along b", "isotope": "121Sb", "quadrupole_coupling_size_MHz": 57.3, "highest_NQR_line_MHz": 15.3}, "Sb2": {"Vzz_1e21_V_per_m2": 4.75, "asymmetry": 0.26, "Vzz_axis": "at 78° to its shortest bond (to Te)", "isotope": "121Sb", "quadrupole_coupling_size_MHz": 62.4, "highest_NQR_line_MHz": 18.5}, "Sb3": {"Vzz_1e21_V_per_m2": -8.63, "asymmetry": 0.52, "Vzz_axis": "at 31° to its shortest bond (to Te)", "isotope": "121Sb", "quadrupole_coupling_size_MHz": 113, "highest_NQR_line_MHz": 32.4}, "Te1": {"Vzz_1e21_V_per_m2": -16.0, "asymmetry": 0.04}, "Te2": {"Vzz_1e21_V_per_m2": 10.2, "asymmetry": 0.02}, "Te3": {"Vzz_1e21_V_per_m2": 17.6, "asymmetry": 0.2}, "Te4": {"Vzz_1e21_V_per_m2": -20.9, "asymmetry": 0.59}, "Te5": {"Vzz_1e21_V_per_m2": 24.8, "asymmetry": 0.34}, "Te6": {"Vzz_1e21_V_per_m2": -16.3, "asymmetry": 0.33}}}, "structure": {"cell": {"a": 12.851, "b": 4.112, "c": 13.24, "beta": 110.5}, "sites": [["Ge", "2e", 0.187, 0.25, 0.4662], ["Sb", "2e", 0.3519, 0.25, 0.9396], ["Sb", "2e", 0.5866, 0.25, 0.6403], ["Sb", "2e", 0.9431, 0.25, 0.1901], ["Te", "2e", 0.1305, 0.25, 0.9787], ["Te", "2e", 0.233, 0.25, 0.2806], ["Te", "2e", 0.5617, 0.25, 0.8828], ["Te", "2e", 0.6067, 0.25, 0.4313], ["Te", "2e", 0.7446, 0.25, 0.2392], ["Te", "2e", 0.9716, 0.25, 0.6059]], "relaxed_in": "r²SCAN+rVV10", "starting_structure": "a calculated one from the Alexandria database"}, "ground_state": {"method": "r²SCAN+rVV10", "program": "dft", "energy_above_hull_meV_per_atom": 65, "magnetic_order": "none"}, "notes_on_the_results": {"notes": ["By Löwdin's projections, Sb1's p orbital along the axis of Vzz holds 0.94 electrons, and the two across it 0.90 each on average; Sb2's p orbital along the axis of Vzz holds 0.91 electrons, and the two across it 0.94 each on average; Sb3's p orbital along the axis of Vzz holds 0.99 electrons, and the two across it 0.91 each on average. These counts move charge from anions to cations, so they compare only between sites with like neighbours, and to about 0.03 electron. In our tests an imbalance of under 0.2 electron followed the gradient poorly.", "At Ge, Te1, Te2, Te3, Te4, Te5 and Te6, a coarser mesh of k-points may change the gradient by up to a quarter, or by 0.04 × 10²¹ V/m² where it is small.", "Where the asymmetry is near 1, Vzz's sign and axis say little."]}, "run_times": {"this_property": ["r²SCAN+rVV10 single point with electric field gradients, 2 runs (20 atoms): 33 s (140 k-points) and 59 s (300 k-points) on 16 vCPUs (AMD EPYC).", "r²SCAN+rVV10 single point (20 atoms, 140 k-points): 50 s on 16 vCPUs (AMD EPYC).", "Together these used 38 vCPU-minutes."]}}